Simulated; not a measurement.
{"formula": "C18H13BrN2O2", "space_group": "Pc", "property": "band gap", "method": {"name": "HSE06, without phonons or spin–orbit coupling, but for the values that name the coupling", "program": "dft", "known_error": ""}, "notes": ["Coordinates of k are in the reciprocal axes of the conventional cell."], "values": {"band_gap_eV": 2.66, "gap_type": "indirect", "valence_top_at": "zone-boundary point k = (0, 0.5, 0)", "conduction_bottom_at": "zone-boundary point k = (0.5, 0.5, 0)", "least_direct_gap_eV": 2.76, "least_direct_gap_at": "zone-boundary point k = (0.5, 0.5, 0)", "band_gap_with_spin_orbit_eV": 2.66}, "structure": {"cell": {"a": 6.189, "b": 4.734, "c": 24.475, "beta": 93.89}, "sites": [["C", "2a", 0, 0.0013, 0], ["C", "2a", 0.0538, 0.1489, 0.8066], ["C", "2a", 0.4001, 0.1516, 0.4095], ["C", "2a", 0.487, 0.1013, 0.2122], ["C", "2a", 0.5184, 0.4616, 0.5118], ["C", "2a", 0.5406, 0.2446, 0.2607], ["C", "2a", 0.5799, 0.3904, 0.0586], ["C", "2a", 0.5965, 0.0945, 0.4423], ["C", "2a", 0.6137, 0.1156, 0.6935], ["C", "2a", 0.6558, 0.2566, 0.4905], ["C", "2a", 0.7283, 0.1674, 0.2913], ["C", "2a", 0.7357, 0.1213, 0.9269], ["C", "2a", 0.7803, 0.442, 0.0873], ["C", "2a", 0.7992, 0.1927, 0.7249], ["C", "2a", 0.8598, 0.2061, 0.5197], ["C", "2a", 0.8582, 0.0515, 0.7737], ["C", "2a", 0.9177, 0.3589, 0.5681], ["C", "2a", 0.9396, 0.1609, 0.9551], ["H", "2a", 0.0433, 0.324, 0.9401], ["H", "2a", 0.0729, 0.3147, 0.5897], ["H", "2a", 0.1147, 0.2584, 0.335], ["H", "2a", 0.1559, 0.0354, 0.0221], ["H", "2a", 0.3137, 0.3493, 0.4151], ["H", "2a", 0.3605, 0.5035, 0.4915], ["H", "2a", 0.437, 0.4111, 0.2744], ["H", "2a", 0.4721, 0.2331, 0.074], ["H", "2a", 0.5362, 0.2403, 0.8694], ["H", "2a", 0.5678, 0.2239, 0.6555], ["H", "2a", 0.7686, 0.2768, 0.3295], ["H", "2a", 0.8231, 0.3239, 0.1244], ["H", "2a", 0.9007, 0.3633, 0.712], ["O", "2a", 0.1239, 0.3923, 0.8041], ["O", "2a", 0.6849, 0.2948, 0.8849], ["N", "2a", 0.1501, 0.0481, 0.3405], ["N", "2a", 0.3291, 0.0263, 0.8724], ["Br", "2a", 0.2297, 0.204, 0.1702]], "relaxed_in": "r²SCAN+rVV10", "starting_structure": "a measured one from the Crystallography Open Database"}, "ground_state": {"method": "r²SCAN+rVV10", "program": "dft", "energy_above_hull_meV_per_atom": 258, "band_gap_eV": 2.04, "magnetic_order": "none"}, "notes_on_the_results": {"notes": ["Spin–orbit coupling doesn't change the gap in r²SCAN on this structure, and so is taken not to change HSE06's.", "The remaining notes are on the crystal's structure and ground state.", "Its volume ends 5% smaller than in the measured structure from which it began. The calculation leaves out thermal and zero-point expansion."]}, "run_times": {"this_property": ["HSE06 single point with band energies (72 atoms, 18 k-points, bands at 6 k-points): 52 s on 32 vCPUs (Intel Xeon).", "r²SCAN single point, 2 runs (72 atoms): 21 s (18 k-points) and 44 s (60 k-points) on 16 vCPUs (Intel Xeon).", "r²SCAN single point with band energies, 3 runs (72 atoms, 18 k-points): from 51 s (bands at 59 k-points) to 88 s (bands at 40 k-points) on 16 vCPUs (Intel Xeon), summing to 3.3 min.", "r²SCAN+SOC single point with band energies (72 atoms, 18 k-points, with a search for the band edges over many further k-points): 5.0 min on 16 vCPUs (Intel Xeon).", "Together these used 3.0 vCPU-hours.", "Of these, the runs added for a study of the band edges with spin–orbit coupling (methods run: r²SCAN, r²SCAN+SOC) used 2.5 vCPU-hours.", "A calculation may also rest on runs that weren't added for it."]}}